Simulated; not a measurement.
{"material": "Two layers of WSi₂N₄, parallel, under a vertical pressure of 4 GPa", "series": ["Two layers of WSi₂N₄, parallel: the vertical pressure changes"], "method": "Plane-wave PAW DFT in VASP, with static nuclei and a dipole correction, for a free-standing stack. It's relaxed in r²SCAN+rVV10 at 550 eV and 15×15 k-points, and again in each of rev-vdW-DF2, optB86b-vdW and LDA, on that method's own lattice. The lattice is the lone layer's. HSE06-D3(BJ) gives single points on the r²SCAN+rVV10 structures, at 450 eV and 6×6 k-points. Levels are generalised Kohn–Sham ones, on the mesh and the lines of symmetry, or for HSE06 on its mesh and at the main method's edges and valleys. Spin–orbit coupling is left out unless it's named, and starts with spin were tried in r²SCAN+rVV10. Each layer's type of structure is assumed, and it may never have been made in that form. The whole upper layer is shifted along the cell's long diagonal, and at each shift only its mean place in the plane is held. Each stacking keeps its symmetry, which in the hollows is threefold. Barriers and stresses are read from a Fourier series through those energies and slopes. The pressure is a constant force on the outermost atoms, whose work the energies include. Real bilayers switch by moving their walls, so the barrier gives no coercive field. The FFT grids are set by hand, so that compared runs share them, and VASP warns wherever one is under its accurate size.", "definitions": "In the eclipsed stacking the facing anions lie over each other, and the hollow ones are a third and two thirds of the cell's long diagonal from it. A stacking's letters are its planes' sites from the bottom, with capitals for the anions and a space between layers. Two layers are parallel if the sites run the same way from the first plane of each to its second. The binding energy is against the layers alone on the same lattice, per area of one interface, and a spacing is between the facing planes of atoms. The potential's step is the electrostatic potential in the vacuum above less that below, and so is positive where the dipole points up. An electron's vacuum level is that much higher below than above. The polarisation is the dipole per area, which is ε₀ times the step. The moved electrons are those that cross the middle of a gap as the layers are put together.", "known_errors": ["Against measurements, r²SCAN+rVV10's mean absolute error, as a share of their mean, is 16% for the steps of BN's and four dichalcogenides' parallel stacks of 2 to 6 layers (chiefly Wang et al., arXiv:2108.07659, and Cao et al., arXiv:2407.20303; 14 values, mostly too low; 18% in changes between like cases, with 13 of 16 the right way; mark met); 2.8% for a BN bilayer's steps up to 1.7 GPa (arXiv:2609.30491; 5 values, mostly too high; 13% in changes between like cases, with 10 of 10 the right way; mark met); 6% for the splittings at K between the layers of WSe₂ (2 values; 36% in changes between like cases, with 1 of 1 the right way; mark met); 7% for bilayers' shear modes (10 values, mostly too low; 29% in changes between like cases, with 4 of 4 the right way; mark met); 6% for their breathing modes (7 values, mostly too low; 48% in changes between like cases, with 5 of 5 the right way; mark met); 51% for a shear wall's width in WS₂ (Weston et al., arXiv:1911.12664, who don't define it; 1 value, too high; mark missed); 0.3% for hexagonal layers' lattice constants, against their bulk crystals' (11 values, mostly too high; 2.2% in changes between like cases, with 53 of 53 the right way; mark met); 1.6% for the distances between layers' middles, against their bulk crystals' (13 values, mostly too high; 3.4% in changes between like cases, with 67 of 67 the right way; mark met). The marks are our own, and were set beforehand.", "Barriers and binding energies weren't checked against measurements. In an early sample of these bilayers, the bridge's energy differs from the RPA's by 6% (40 cases, and 30% at worst) in r²SCAN+rVV10, and by 77% (40 cases, mostly above, and 124% at worst) in HSE06-D3(BJ). Neither the RPA nor HSE06-D3(BJ) has its own spacings, on which that energy depends steeply.", "The LDA has no long-range dispersion. Its binding energies in an early sample of bilayers differ from r²SCAN+rVV10's by 34% (144 cases, mostly below, and 50% at worst).", "In an early sample, Quantum ESPRESSO differs from VASP by 7% (47 cases, mostly below, and at worst −9.9 against +1.9 mV) in the step, and 11% (56 cases, mostly below, and 18% at worst) in the bridge's energy. Each such percentage is the sum of the differences' sizes over the sum of the values'. A later case can differ by more than the sample's worst.", "A Janus layer's own step differs between the codes through Quantum ESPRESSO's potentials, which were made for PBE. In one MoSSe layer its step is 11% under VASP's with PseudoDojo's and 5% over with SG15's, while harder potentials move VASP's by under 2%.", "Band edges and gaps weren't checked against measurements. These methods' gaps, HSE06's included, are usually under a free layer's quasiparticle gap."], "layers_from_the_bottom": [{"layer": "WSi₂N₄", "structure": "of MoSi₂N₄'s type", "r²SCAN+rVV10": {"own_lattice_constant_A": 2.895, "strain_percent": 0.0, "size_of_its_own_step_V": 0.0}}], "symmetry": "The two hollow stackings are each other's mirror images, with the same energy and opposite dipoles. So only the first is listed, and the bridge and the eclipsed stacking have no vertical dipole.", "lattice_constant_A": {"r²SCAN+rVV10": 2.895, "rev-vdW-DF2": 2.909, "optB86b-vdW": 2.908, "LDA": 2.885}, "stackings": {"first hollow": {"sites": "AbBcBbA BcCaCcB", "spacing_A": {"r²SCAN+rVV10": 2.742, "rev-vdW-DF2": 2.724, "optB86b-vdW": 2.719, "LDA": 2.687}, "potential's_step_mV": {"r²SCAN+rVV10": 242.8, "rev-vdW-DF2": 263.0, "optB86b-vdW": 264.9, "LDA": 287.5, "HSE06-D3(BJ)": 239.1}, "upward_force_left_on_the_upper_layer_eV_per_A_per_cell": {"HSE06-D3(BJ)": -0.109}, "electrons_moved_up_1e12_per_cm2": {"r²SCAN+rVV10": [-5.47]}, "rise_of_the_mean_potential_at_the_atoms_between_the_layers_mV": {"r²SCAN+rVV10": 236.5, "rev-vdW-DF2": 256.3, "rev-vdW-DF2 with spin–orbit coupling": 256.3, "optB86b-vdW": 258.3, "LDA": 279.7, "HSE06": 233.1}, "shear_mode_of_rigid_layers_per_cm": {"r²SCAN+rVV10": 22.1, "rev-vdW-DF2": 21.9, "optB86b-vdW": 22.0, "LDA": 22.3}, "breathing_mode_of_rigid_layers_per_cm": {"r²SCAN+rVV10": 43.2, "rev-vdW-DF2": 42.4, "optB86b-vdW": 42.5, "LDA": 41.5}, "gap_eV": {"r²SCAN+rVV10": 1.942, "rev-vdW-DF2": 1.739, "rev-vdW-DF2 with spin–orbit coupling": 1.712, "optB86b-vdW": 1.74, "LDA": 1.698, "HSE06": 2.42}, "valence_and_conduction_edges_against_the_vacuum_above_eV": {"r²SCAN+rVV10": [-4.869, -2.927], "rev-vdW-DF2": [-4.981, -3.242], "rev-vdW-DF2 with spin–orbit coupling": [-4.997, -3.284], "optB86b-vdW": [-4.939, -3.199], "LDA": [-4.946, -3.247], "HSE06": [-5.21, -2.79]}, "their_places": {"r²SCAN+rVV10": ["Γ, with 95% and 5% on the layers from the bottom", "K, with 0% and 100% on the layers from the bottom"], "rev-vdW-DF2 with spin–orbit coupling": ["Γ, with 96% and 4% on the layers from the bottom", "K, with 0% and 100% on the layers from the bottom"], "HSE06": ["Γ, with 96% and 4% on the layers from the bottom", "K, with 0% and 100% on the layers from the bottom"]}}, "bridge": {"sites": "midway between the hollows", "energy_over_the_first_hollow_meV_per_cell": {"r²SCAN+rVV10": 26.23, "LDA": 25.88, "HSE06-D3(BJ)": 31.52}, "spacing_A": {"r²SCAN+rVV10": 2.808, "LDA": 2.767}, "upward_force_left_on_the_upper_layer_eV_per_A_per_cell": {"HSE06-D3(BJ)": -0.097}}, "eclipsed": {"sites": "AbBcBbA AbBcBbA", "energy_over_the_first_hollow_meV_per_cell": {"r²SCAN+rVV10": 145.03, "rev-vdW-DF2": 138.55, "optB86b-vdW": 139.61, "LDA": 132.46, "HSE06-D3(BJ)": 171.55}, "spacing_A": {"r²SCAN+rVV10": 3.153, "rev-vdW-DF2": 3.143, "optB86b-vdW": 3.137, "LDA": 3.141}, "upward_force_left_on_the_upper_layer_eV_per_A_per_cell": {"HSE06-D3(BJ)": -0.079}}}, "sliding_between_the_hollows": {"change_in_the_step_from_the_first_to_the_second_mV": {"r²SCAN+rVV10": -485.6, "rev-vdW-DF2": -526.0, "optB86b-vdW": -529.7, "LDA": -575.0, "HSE06-D3(BJ)": -478.2}, "half_the_change_in_polarisation_pC_per_m": {"r²SCAN+rVV10": 2.15, "rev-vdW-DF2": 2.328, "optB86b-vdW": 2.345, "LDA": 2.546, "HSE06-D3(BJ)": 2.117}, "methods_agree_on_that_change's_sign": "yes", "barrier_from_the_lower_hollow_meV_per_cell": {"r²SCAN+rVV10": 26.23, "LDA": 25.88}, "barrier_from_the_lower_hollow_meV_per_A2": {"r²SCAN+rVV10": 3.614, "LDA": 3.591}, "largest_shear_stress_out_of_the_lower_hollow_MPa": {"r²SCAN+rVV10": 1078.0, "rev-vdW-DF2": 1041.0, "optB86b-vdW": 1049.0, "LDA": 1077.0}}, "lone_wall_between_opposite_domains": {"model": "These are worked out from each method's sliding curve and the layer's stiffness, by the continuum Frenkel–Kontorova model of two flat sheets that share the strain, and not from a cell with a wall in it. A shear wall runs along the slip, and a tensile one across it. The width is the slip over its steepest gradient.", "layer's_C11_and_C12_N_per_m": {"r²SCAN+rVV10": [601.3, 168.4], "rev-vdW-DF2": [558.6, 156.1], "optB86b-vdW": [559.0, 156.9], "LDA": [579.2, 169.4]}, "shear_wall's_energy_eV_per_nm": {"r²SCAN+rVV10": 2.42, "rev-vdW-DF2": 2.312, "optB86b-vdW": 2.32, "LDA": 2.347}, "shear_wall's_width_nm": {"r²SCAN+rVV10": 5.11, "rev-vdW-DF2": 5.03, "optB86b-vdW": 5.01, "LDA": 4.97}, "tensile_wall's_energy_eV_per_nm": {"r²SCAN+rVV10": 4.034, "rev-vdW-DF2": 3.852, "optB86b-vdW": 3.868, "LDA": 3.947}, "tensile_wall's_width_nm": {"r²SCAN+rVV10": 8.52, "rev-vdW-DF2": 8.38, "optB86b-vdW": 8.35, "LDA": 8.36}}, "r²SCAN+rVV10_along_the_long_diagonal": {"shift_from_the_eclipsed_stacking_A": [0.0, 0.836, 1.672, 2.089, 2.507], "energy_meV_per_cell": [145.03, 79.94, 0.0, 14.16, 26.23], "spacing_A": [3.153, 2.949, 2.742, 2.776, 2.808], "potential's_step_mV": [0.0, 60.7, 242.8, 168.5, 0.0]}, "r²SCAN+rVV10_structure_in_the_first_hollow": {"cell_A": [[2.5073, -1.4476, 0.0], [2.5073, 1.4476, 0.0], [0.0, 0.0, 32.0]], "fractional_positions": {"N": "0.0000 0.0000 0.2409; 0.3333 0.3333 0.3100; 0.3333 0.3333 0.3881; 0.0000 0.0000 0.4571; 0.3333 0.3333 0.5428; 0.6667 0.6667 0.6119; 0.6667 0.6667 0.6901; 0.3333 0.3333 0.7591", "Si": "0.3333 0.3333 0.2559; 0.3333 0.3333 0.4421; 0.6667 0.6667 0.5579; 0.6667 0.6667 0.7441", "W": "0.6667 0.6667 0.3490; 0.0000 0.0000 0.6510"}}, "run_times": ["r²SCAN+rVV10 relaxation in VASP, 7 runs (7 to 14 atoms): 114 to 1,232 s each on 16 vCPUs (AMD EPYC).", "r²SCAN+rVV10 relaxation in VASP, 4 runs (14 atoms): 727 to 1,288 s each on 32 vCPUs (AMD EPYC).", "r²SCAN+rVV10 single point and bands in VASP (14 atoms): 316 s on 32 vCPUs (AMD EPYC).", "r²SCAN+rVV10 single points in VASP (14 atoms): 1,230 s on 16 vCPUs (AMD EPYC).", "rev-vdW-DF2 relaxation in VASP, 2 runs (7 atoms): 73 to 322 s each on 8 vCPUs (AMD EPYC).", "rev-vdW-DF2 relaxation in VASP, 7 runs (7 to 14 atoms): 170 to 1,381 s each on 16 vCPUs (AMD EPYC, Intel Xeon).", "rev-vdW-DF2 single point and bands in VASP (14 atoms): 124 s on 32 vCPUs (Intel Xeon).", "rev-vdW-DF2 single point and bands with spin–orbit coupling in VASP (14 atoms): 1,262 s on 32 vCPUs (Intel Xeon).", "rev-vdW-DF2 single points in VASP (14 atoms): 372 s on 16 vCPUs (AMD EPYC).", "optB86b-vdW relaxation in VASP, 2 runs (7 atoms): 78 to 283 s each on 8 vCPUs (AMD EPYC).", "optB86b-vdW relaxation in VASP, 7 runs (7 to 14 atoms): 262 to 1,247 s each on 16 vCPUs (AMD EPYC, Intel Xeon).", "optB86b-vdW single point and bands in VASP (14 atoms): 151 s on 32 vCPUs (AMD EPYC).", "optB86b-vdW single points in VASP (14 atoms): 744 s on 16 vCPUs (AMD EPYC).", "LDA relaxation in VASP, 2 runs (7 atoms): 40 to 152 s each on 8 vCPUs (AMD EPYC, Intel Xeon).", "LDA relaxation in VASP, 7 runs (7 to 14 atoms): 121 to 1,228 s each on 16 vCPUs (AMD EPYC, Intel Xeon).", "LDA single point and bands in VASP (14 atoms): 147 s on 32 vCPUs (AMD EPYC).", "LDA single points in VASP (14 atoms): 410 s on 16 vCPUs (Intel Xeon).", "HSE06-D3(BJ) single point in VASP, 3 runs (14 atoms): 669 to 1,456 s each on 32 vCPUs (AMD EPYC).", "r²SCAN+rVV10 single points with spin in VASP (14 atoms): 884 s on 16 vCPUs (AMD EPYC).", "r²SCAN+rVV10 single points of the layers, together and alone, in VASP (14 atoms): 420 s on 16 vCPUs (AMD EPYC)."]}